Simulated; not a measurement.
{"formula": "Mn2Co2NiPtGa2", "space_group": "P-4m2", "property": "electric field gradients and quadrupole couplings", "method": {"name": "r²SCAN", "program": "our DFT code", "known_error": "These runs use our DFT code's usual PAW data, as the ground state did."}, "notes": ["The gradients are for atoms at rest. Vzz is the tensor's principal value of largest size. A coupling is the size of eQVzz/h, for the isotope's tabulated quadrupole moment Q (Stone, IAEA, INDC(NDS)-0833, 2021). A site's number counts its element's sites in the structure's order.", "Spin–orbit coupling is left out, which can move the gradients at and beside Pt. In our tests it moved some heavy elements' by next to nothing, and Bi's in Bi₂Se₃ by over half.", "We haven't compared a gradient at Pt with measurement, so the known error doesn't cover it.", "The gradients are those of the magnetic state, whose order, uneven filling of the orbitals or slight distortion can give a site a gradient or an asymmetry that the structure's symmetry forbids. Where it makes a site's atoms differ, the largest is given. An NQR line leaves out the hyperfine field of that order, which would split it.", "The remaining notes are on the crystal's structure and ground state.", "r²SCAN can give a metal moments that are too large, or that the real one lacks, and can choose the wrong order."], "values": {"sites": {"Mn": {"Vzz_1e21_V_per_m2": 1.31, "asymmetry": 0.76, "isotope": "55Mn", "quadrupole_coupling_size_MHz": 10.4, "highest_NQR_line_MHz": 2.87}, "Co1": {"Vzz_1e21_V_per_m2": 0.01}, "Co2": {"Vzz_1e21_V_per_m2": 1.31, "asymmetry": 0.0, "isotope": "59Co", "quadrupole_coupling_size_MHz": 13.3, "highest_NQR_line_MHz": 2.85}, "Ni": {"Vzz_1e21_V_per_m2": -0.24, "asymmetry": 0.0, "isotope": "61Ni", "quadrupole_coupling_size_MHz": 0.923, "highest_NQR_line_MHz": 0.462}, "Pt": {"Vzz_1e21_V_per_m2": 1.25, "asymmetry": 0.0, "Vzz_axis": "along c"}, "Ga": {"Vzz_1e21_V_per_m2": 1.23, "asymmetry": 0.62, "isotope": "69Ga", "quadrupole_coupling_size_MHz": 5.08, "highest_NQR_line_MHz": 2.7}}}, "structure": {"cell": {"a": 4.132, "c": 5.908}, "sites": [["Mn", "2g", 0, 0.5, 0.2384], ["Co", "1a", 0, 0, 0], ["Co", "1c", 0.5, 0.5, 0.5], ["Ni", "1b", 0.5, 0.5, 0], ["Pt", "1d", 0, 0, 0.5], ["Ga", "2g", 0, 0.5, 0.7613]], "relaxed_in": "r²SCAN", "starting_structure": "a calculated one from the Open Quantum Materials Database"}, "ground_state": {"method": "r²SCAN", "program": "our DFT code", "energy_above_hull_meV_per_atom": 0, "magnetic_order": "ferromagnetic"}, "notes_on_the_results": {"notes": ["By Löwdin's projections in our DFT code, Pt's d orbitals hold 9.01 electrons, and dxy + dx²−y² − (dxz + dyz)/2 − dz² is +0.01, with z along the axis of Vzz. These counts move charge from anions to cations, so they compare only between sites with like neighbours, and to about 0.03 electron. A positive imbalance makes Vzz more positive, but uneven p orbitals, which aren't counted, often outweigh it.", "The gradient at Pt is what is left of large parts that cancel.", "The gradient at Ni is less sure than the known error says. In our repeats of gradients over 0.3 × 10²¹ V/m² that passed our other checks, our DFT code's and VASP's sizes differed by over a quarter at 17 of 48 sites of Ni, against 4% of the sites of most other elements.", "At Mn, Co1, Co2, Ni and Ga, a coarser mesh of k-points may change the gradient by up to a quarter, or by 0.04 × 10²¹ V/m² where it is small.", "At Co1 the asymmetry comes out as 0.00, and 59Co's coupling and highest NQR line as 0.067 and 0.014 MHz. Only Vzz is given as a value, and it shows only that the gradient is near zero, since in a metal so small a one may be mostly the k-mesh's noise."]}, "run_times": {"this_property": ["Our DFT code, r²SCAN single point with electric field gradients (8 atoms, 3,920 k-points, spin-polarised): 1.9 min on 16 vCPUs (Intel Xeon).", "Our DFT code, r²SCAN single point with electric field gradients on a coarser k-mesh as a check (8 atoms, 1,792 k-points, spin-polarised): 1.9 min on 4 vCPUs (Intel Xeon).", "Our DFT code, r²SCAN single point (8 atoms, 864 k-points, spin-polarised): 2.4 min on 4 vCPUs (AMD EPYC).", "Together these used 48 vCPU-minutes."]}}